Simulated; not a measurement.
{"formula": "Ba3InAs3", "space_group": "Pnma", "property": "Bader charges", "method": {"name": "r²SCAN+rVV10, with Bader's analysis of the density", "program": "our DFT code", "known_error": "In our tests on over 100 crystals, our DFT code's and VASP's mean charges of an element differed by 0.01 e in the median, and by about 0.3 e at most, in perchlorates, where our DFT code's match a calculation with all the electrons."}, "notes": ["Sites are numbered by element in the order of the structure's list, and are given only where an element's atoms differ by 0.05 e or more.", "A Bader charge is not an oxidation state: in a salt it's usually smaller, and in an alloy it also counts how the atoms share the space.", "Our own script averages the atoms' charges, and gives any maximum of the density on a bond between two like atoms of a non-metal or metalloid to those atoms."], "caution": "The crystal's structure or ground state is in some doubt; see the notes after the results.", "values": {"mean_charges_e": {"Ba": 1.31, "In": 0.56, "As": -1.49}, "charges_of_unlike_sites_e": {"Ba1": 1.34, "Ba2": 1.29, "Ba3": 1.3, "As1": -1.39, "As2": -1.53, "As3": -1.56}, "mean_basin_volumes_Å3": {"Ba": 29.4, "In": 23.8, "As": 40.3}}, "structure": {"cell": {"a": 13.985, "b": 4.617, "c": 14.43}, "sites": [["Ba", "4c", 0.0805, 0.25, 0.108], ["Ba", "4c", 0.2773, 0.25, 0.3001], ["Ba", "4c", 0.3641, 0.25, 0.0012], ["In", "4c", 0.0548, 0.25, 0.7031], ["As", "4c", 0.042, 0.25, 0.3507], ["As", "4c", 0.087, 0.25, 0.8853], ["As", "4c", 0.2336, 0.25, 0.628]], "relaxed_in": "r²SCAN+rVV10", "starting_structure": "a measured one from the Crystallography Open Database"}, "ground_state": {"method": "r²SCAN+rVV10", "program": "our DFT code", "energy_above_hull_meV_per_atom": 0, "magnetic_order": "none"}, "notes_on_the_results": {"notes": ["The remaining notes are on the crystal's structure and ground state.", "Learned potentials relaxed some other structures of this formula and put them higher, and DFT didn't calculate them, so one may still be lower.", "At its size, the gap in r²SCAN+rVV10 is typically 20 to 40% too narrow, by our tests, and can be under half the real one."]}, "run_times": {"this_property": ["Our DFT code, r²SCAN+rVV10 single point with Bader charges (28 atoms, 40 k-points): 40 s on 16 vCPUs (AMD EPYC)."]}}